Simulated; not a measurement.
{"formula": "BeSnAs2", "space_group": "I-42d", "property": "point defect", "of": {"defect": "interstitial Sn"}, "method": {"name": "r²SCAN supercell at one k-point, searched from several starting structures in PBEsol, corrected for its size, and set against HSE06's band edges", "program": "VASP 6.6.1, with our DFT code for the band edges and the permittivity, and pydefect 0.10.1 for the correction", "known_error": "This sort of defect wasn't checked systematically, but donors' levels deeper than 0.1 eV were 0.4 eV from measured ones on average, and anion vacancies' 0.6 eV; formation energies were 0.5 eV off for Schottky and Frenkel pairs, nearly all in halides, and a like calculation of neutral oxygen vacancies was 0.8 eV off."}, "notes": ["Charges from +4 to 0 were calculated, in a supercell of 48 atoms whose images lie 10.5 Å apart. There, at one mean-value k-point, away from Γ, VASP relaxed 20 defect structures with PBEsol, and then, with r²SCAN, the best at each charge that the defect held. A relaxation stops, often at its first step in the second functional, once it is predicted to gain under 4 meV more in the first or 8 meV in the second, and that gain is counted. One that runs out of steps may have up to 50 meV left. The size correction (after Kumagai and Oba) uses a static permittivity of 13.2 to 13.3 by axis.", "The remaining notes are on the crystal's structure and ground state.", "With spin–orbit coupling a gap in r²SCAN is usually too narrow, so it needn't be nearer the real one than the gap without."], "caution": "Some of these results are doubtful; see the notes after them.", "structure": {"cell": {"a": 5.613, "c": 11.295}, "sites": [["Be", "4a", 0, 0, 0], ["Sn", "4b", 0, 0, 0.5], ["As", "8d", 0.1974, 0.25, 0.125]], "relaxed_in": "r²SCAN", "starting_structure": "a calculated one from the Materials Project"}, "values": {"host_band_gap_eV": 1.33, "stable_charges": [3, 2, 0], "further_charges_may_be_stable": true, "transition_levels": [{"charges": "+3/+2", "above_valence_band_eV": 0.29, "below_conduction_band_eV": 1.04}, {"charges": "+2/0", "above_valence_band_eV": 0.47, "below_conduction_band_eV": 0.87}], "formation_energy_with_fermi_level_at_valence_band_top_eV": {"+4": 3.37, "+3": 3.02, "+2": 3.31, "+1": 4.15, "0": 4.24}, "formation_energy_with_fermi_level_in_mid_gap_eV": 4.24, "growth_for_these_energies": {"favours_the_defect": "most", "chemical_potentials_from_elements_at_0_K_eV": {"Sn": 0.0}, "in_equilibrium_with": ["elemental Sn"]}, "opposite_growth": {"chemical_potentials_from_elements_at_0_K_eV": {"Sn": -0.29}, "in_equilibrium_with": ["solid BeAs₂ (structure by analogy)"], "adds_to_formation_energy_eV": 0.29}, "unpaired_electrons": {"+3": 1, "+2": 0, "0": 0}, "capture_of_a_carrier": {"charge_before": 1, "captures": "hole", "zero_phonon_line_eV": 0.84, "relaxation_energy_eV": 0.1, "mean_phonon_energy_meV": 20, "huang_rhys_factor": 4.8, "classical_barrier_to_nonradiative_capture_eV": 1.43, "emission_peak_if_radiative_eV": 0.74, "emission_width_at_300_K_eV": 0.17}}, "ground_state": {"method": "r²SCAN", "program": "our DFT code", "energy_above_hull_meV_per_atom": 0, "magnetic_order": "none"}, "notes_on_the_results": {"notes": ["Aligned by the mean electrostatic potential, HSE06's valence-band top lies 0.19 eV below r²SCAN's, and its conduction-band bottom 0.16 eV above r²SCAN's, whose gap is 0.98 eV with the supercell's settings. These values leave out spin–orbit coupling, which narrows the ground state's gap by 0.11 eV. Unless it is said below, a deep level stays put while those edges move, so its depth changes by that edge's shift.", "The level (+2/0) takes more than one electron at once (negative U), and there the charge +1 lies 0.37 eV higher.", "At a charge of +2, it has 2 Be at 2.55 Å, 5 As at 2.68 to 2.94 Å and 2 Sn at 2.83 Å. At a charge of +3, with one unpaired electron and 38% of the atoms' spin on one Be, it has 4 As at 2.56 to 2.62 Å and 1 Be at 2.80 Å, and one Be atom has moved 2.9 Å away from it. At a charge of 0, it has 3 As at 2.51 to 3.02 Å, 2 Be at 2.67 to 2.76 Å and 1 Sn at 2.72 Å, and one As atom has moved 1.2 Å away from it.", "At a charge of +1 the defect can capture a hole from the valence-band top, which frees 0.84 eV. The atoms then move, by 1.6 amu^½ Å in mass-weighted distance, and give 0.10 eV to phonons, so the emission peaks at 0.74 eV. By the forces that set off that motion, the phonons' mean energy is 20 meV, and so the Huang–Rhys factor is 4.8. That makes the band 0.10 eV wide at half its height in the cold, and 0.17 eV at 300 K. The two states' parabolas cross 1.4 eV up, which is the classical barrier to capture without light. Any error in HSE06's gap passes into these energies. This capture is at the level (+2/+1), 0.84 eV above the valence-band top and 0.50 eV below the conduction-band bottom. That isn't among the levels above, since the state at a charge of +1 misses being stable by 0.37 eV where it comes nearest. In that state, with one unpaired electron and 45% of the atoms' spin on two Sn and five As, it has 2 Be at 2.57 Å, 5 As at 2.69 to 2.96 Å and 2 Sn at 2.85 Å. Stiff modes rule the phonons' mean energy, so the Huang–Rhys factor is a lower bound. In our tests in GaN, this method's emission peaks were 0.15 to 0.9 eV too low.", "No run was made at a negative charge, since the search stops where PBEsol shows no level of the defect's own for more electrons, so such a state isn't ruled out. That near the valence-band top, and at so high a charge, (+3/+2) may not lie in the gap at all, given the error of the correction for the cell's size.", "The size correction reaches 3.2 eV, so the energy at a charge of +4 and +3 is less sure. Each charge's spin was chosen in PBEsol, at a k-point that splits degenerate levels, so a higher one may be the true one. Only its likeliest places were calculated, so a lower one may have been missed. At a charge of +3 it has pushed one Be so far that it may have taken that atom's site, and left that atom as the interstitial. The two may then cost less apart. Only the nearest neighbours are listed, so longer bonds may be left out.", "The remaining notes are on the crystal's structure and ground state.", "At its size, the gap in r²SCAN is typically 20 to 40% too narrow, by our tests, and can be under half the real one."]}, "run_times": {"this_property": ["Our DFT code, r²SCAN single point (8 atoms, 75 k-points): 9 s on 4 vCPUs (Intel Xeon Platinum 8375C).", "Our DFT code, HSE06 single point with band energies, 2 runs (8 atoms, 75 k-points, bands at 1 k-point): 29 s each on 16 vCPUs.", "Our DFT code, r²SCAN single point with band energies (8 atoms, 5×5×5 k-mesh, bands at 4 k-points): 6 s on 4 vCPUs (AMD EPYC).", "Our DFT code, r²SCAN DFPT Γ-point phonons, permittivity and Born charges with their ground state (8 atoms, 147 k-points, 8×8×8 k-mesh for the density and further k-points of its own for the field's response): 5.8 min on 4 vCPUs (Intel Xeon Platinum 8375C).", "pydefect, finite-size charge corrections, 20 runs: 2 to 3 s each on 4 vCPUs (AMD EPYC), summing to 42 s.", "Its runs, timed or not, include those on the perfect crystal, and any on an element, but not those behind its hull of competing phases."]}}